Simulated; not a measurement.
{"series": "Loss of NHtBu from M(NHtBu)3 as a radical, in the gas", "what_changes": "the central atom, M", "about": "These values are gathered from the members' own records, and the series may have further members that aren't given here. A pair of members is compared in the methods that have both. The methods disagree on it if two put it in opposite orders, each by more than any stated margin, and it's otherwise too close to tell if one is within that margin. Signs are counted likewise. A percentage is null where the mean size is within the margin. Agreement between methods doesn't show that they're right.", "quantities": [{"quantity": "the reaction's enthalpy at 298 K, in kJ/mol", "methods_and_checks": [{"for": ["Y(NHtBu)3", "La(NHtBu)3"], "about": "Single points, in Gaussian bases, on PBE0-D3(BJ) structures, with shared vibrational and spin–orbit terms. CCSD(T) is in a triple-zeta basis, with MP2's correction to quadruple zeta. A member may never have been made. The check that follows covers only the members that are marked as within it. On 30 measured transition metals' bond enthalpies (nearly all to F, Cl or methyl, and none of them to Zr or Hf), ωB97M-V is off by a mean of 18 kJ/mol (4.8%), and passes the marks that were set beforehand."}, {"for": ["B(NHtBu)3", "Al(NHtBu)3", "Ga(NHtBu)3", "In(NHtBu)3", "P(NHtBu)3", "As(NHtBu)3", "Sb(NHtBu)3", "Bi(NHtBu)3"], "about": "Single points, in Gaussian bases, on PBE0-D3(BJ) structures, with shared vibrational and spin–orbit terms. CCSD(T) is in a triple-zeta basis, with MP2's correction to quadruple zeta. A member may never have been made. The check that follows covers only the members that are marked as within it. On 36 measured main-group bond enthalpies (nearly all to H, halogens or alkyls, and none of them to Ga or In), ωB97M-V is off by a mean of 10 kJ/mol (3.1%), and passes the marks that were set beforehand."}], "members": [{"member": "Y(NHtBu)3", "ωB97M-V": 391.2, "PBE0-D3(BJ)": 368.1, "r²SCAN-D4": 359.6, "ωB97M(2)": 380.3, "CCSD(T)": 388.0}, {"member": "La(NHtBu)3", "ωB97M-V": 376.9, "PBE0-D3(BJ)": 354.7, "r²SCAN-D4": 347.2, "ωB97M(2)": 365.1, "CCSD(T)": 367.7}, {"member": "B(NHtBu)3", "ωB97M-V": 482.7, "PBE0-D3(BJ)": 452.4, "r²SCAN-D4": 432.3, "ωB97M(2)": 478.2, "CCSD(T)": 473.0}, {"member": "Al(NHtBu)3", "ωB97M-V": 424.5, "PBE0-D3(BJ)": 388.9, "r²SCAN-D4": 381.5, "ωB97M(2)": 414.4, "CCSD(T)": 413.2}, {"member": "Ga(NHtBu)3", "ωB97M-V": 344.5, "PBE0-D3(BJ)": 326.6, "r²SCAN-D4": 311.3, "ωB97M(2)": 349.9, "CCSD(T)": 351.0}, {"member": "In(NHtBu)3", "ωB97M-V": 279.0, "PBE0-D3(BJ)": 255.2, "r²SCAN-D4": 237.4, "ωB97M(2)": 282.2, "CCSD(T)": 278.7}, {"member": "P(NHtBu)3", "ωB97M-V": 319.5, "PBE0-D3(BJ)": 299.9, "r²SCAN-D4": 282.7, "ωB97M(2)": 320.3, "CCSD(T)": 313.4}, {"member": "As(NHtBu)3", "ωB97M-V": 271.2, "PBE0-D3(BJ)": 259.5, "r²SCAN-D4": 245.2, "ωB97M(2)": 279.2, "CCSD(T)": 273.7}, {"member": "Sb(NHtBu)3", "ωB97M-V": 259.0, "PBE0-D3(BJ)": 246.1, "r²SCAN-D4": 233.8, "ωB97M(2)": 266.3, "CCSD(T)": 261.2}, {"member": "Bi(NHtBu)3", "ωB97M-V": 220.0, "PBE0-D3(BJ)": 212.9, "r²SCAN-D4": 202.6, "ωB97M(2)": 229.9}], "agreement": {"margin": 4.0, "all methods": {"on_each_member's_sign": {"agree": 10, "disagree": 0}, "on_each_pair's_order": {"agree": 43, "disagree": 1, "too_close_to_tell": 1}}, "PBE0-D3(BJ) against ωB97M-V": {"on_each_member's_sign": {"agree": 10, "disagree": 0}, "on_each_pair's_order": {"agree": 44, "disagree": 1}, "mean_difference": -20.4, "mean_absolute_difference_as_percent_of_the_mean_size": 6.1, "mean_absolute_difference_in_changes_between_members_as_percent_of_their_mean_size": 10.3}, "r²SCAN-D4 against ωB97M-V": {"on_each_member's_sign": {"agree": 10, "disagree": 0}, "on_each_pair's_order": {"agree": 43, "disagree": 1, "too_close_to_tell": 1}, "mean_difference": -33.5, "mean_absolute_difference_as_percent_of_the_mean_size": 9.9, "mean_absolute_difference_in_changes_between_members_as_percent_of_their_mean_size": 11.8}, "ωB97M(2) against ωB97M-V": {"on_each_member's_sign": {"agree": 10, "disagree": 0}, "on_each_pair's_order": {"agree": 44, "disagree": 0, "too_close_to_tell": 1}, "mean_difference": -0.27, "mean_absolute_difference_as_percent_of_the_mean_size": 2.1, "mean_absolute_difference_in_changes_between_members_as_percent_of_their_mean_size": 10.1}, "CCSD(T) against ωB97M-V": {"on_each_member's_sign": {"agree": 9, "disagree": 0}, "on_each_pair's_order": {"agree": 36, "disagree": 0}, "mean_difference": -3.18, "mean_absolute_difference_as_percent_of_the_mean_size": 1.6, "mean_absolute_difference_in_changes_between_members_as_percent_of_their_mean_size": 8.3}}}, {"quantity": "the length of the bond that breaks, in Å", "methods_and_checks": ["Relaxed in PBE0-D3(BJ), in the DFT code. On 33 measured gas-phase bond lengths, PBE0-D3(BJ) is off by a mean of 0.009 Å (0.5%), and passes the marks that were set beforehand."], "members": [{"member": "Y(NHtBu)3", "PBE0-D3(BJ)": 2.157}, {"member": "La(NHtBu)3", "PBE0-D3(BJ)": 2.284}, {"member": "B(NHtBu)3", "PBE0-D3(BJ)": 1.433}, {"member": "Al(NHtBu)3", "PBE0-D3(BJ)": 1.781}, {"member": "Ga(NHtBu)3", "PBE0-D3(BJ)": 1.822}, {"member": "In(NHtBu)3", "PBE0-D3(BJ)": 2.037}, {"member": "P(NHtBu)3", "PBE0-D3(BJ)": 1.715}, {"member": "As(NHtBu)3", "PBE0-D3(BJ)": 1.857}, {"member": "Sb(NHtBu)3", "PBE0-D3(BJ)": 2.051}, {"member": "Bi(NHtBu)3", "PBE0-D3(BJ)": 2.138}]}]}